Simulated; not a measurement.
{"formula": "MgZn3O4", "space_group": "Pmn2_1", "property": "barrier to an ion's migration", "of": {"ion": "Mg", "charge": 2, "mechanism": "vacancy", "path": "the easiest"}, "method": {"name": "HSE06 in a supercell, on paths from nudged elastic bands in the learned potential PET-MAD", "program": "The DFT code, with UPET 0.3.1 and ASE 3.30 for the paths", "known_error": ""}, "notes": ["The barrier is the least energy, above the lowest form of one isolated vacancy, at which the hops that were found join into an endless path. The energy to make the vacancy, its binding to other defects, and zero-point motion are left out.", "The supercell has 64 atoms and repeats every 10.0 Å, with the crystal's lattice held. The vacancy is made by removing Mg²⁺, against a uniform background charge, so no polaron goes with it. The lattice is r²SCAN's, and HSE06's own could give another barrier. The potential has no notion of charge, so its own energies may be those of another charge.", "The potential's own figures and the size corrections come from structures that the learned potential PET-MAD relaxed and DFT didn't. The potential was trained on r²SCAN, and has no notion of charge.", "Each energy has its own size correction, for the strain between the defect and its periodic copies, which the potential finds in a cell of 256 atoms. By a sum over point charges, the charge's interaction with its copies makes the barrier too high by about 1.8 eV divided by the static permittivity, which wasn't calculated.", "HSE06 samples the supercell's whole zone with one special k-point.", "The search follows a limited number of forms and hops, and can miss a lower path.", "Fixed settings of the search for hops, unless a run says otherwise: BFGS relaxes the defect's forms to 0.015 eV/Å or for 150 steps, whichever comes first. Each hop is first relaxed halfway along, in up to 5 of the roomiest ways past the atoms in between. Only hops that may bear on a barrier, and a few more, get a band, by one of those ways. Another way gets one only if its middle lies below that band's top, so a lower way can be missed. A band starts with 5 to 9 images between its ends, and has springs of 1 eV/Å² and the improved tangent. FIRE moves it to 0.3 eV/Å or for 25 steps, and then, with its top image climbing and looser limits for the others, to 0.04 eV/Å or for 80 steps. A band that passes a resting place is split there. A top image that hasn't settled is then moved on its own, by BFGS. A hop is given up if its ends relax to other places, if over 0.12 eV/Å is left on its top image, or if an atom jumps over 2.2 Å between images. In a larger cell BFGS relaxes each form and saddle to 0.01 eV/Å or for 110 steps, with a saddle kept from moving along its unstable mode, or along its band if none is found. It counts as lost there if its fastest atom's distance to one of its 4 nearest neighbours changes by over 0.3 Å. Any band still running 120 minutes into the search is stopped, and so is any relaxation at 180 minutes.", "Fixed settings of the denser bands in PET-MAD: up to 12 hops that still have no saddle, and may decide the easiest path or the barrier that was asked for, get such bands from two starts, and keep the lower. Those have 7 to 35 images between their ends, whatever number the run has set, and springs of 5 eV/Å². FIRE moves them whole for up to 250 steps, and only then do their top images climb, by BFGS. They are given up 220 minutes into the search, and in this potential the search's other two limits on time are 180 minutes longer than usual.", "Fixed settings of DFT's correction of a hop: it takes up to 10 quasi-Newton steps, which start from the potential's force constants and move no atom over 0.2 Å. They end once the next is predicted to change the energy by under 0.02 eV, or 0.06 after the last that is allowed, and that change is added. A saddle whose first forces reach 0.15 eV/Å (rms) is also tested by a step off it, if any step is left. HSE06 takes its own such steps after the semilocal functional's, from that one's geometry and force constants wherever it has settled the cell.", "The remaining notes are on the crystal's structure and ground state.", "The gap of an oxide of Zn, Cd, In or tetravalent Sn in r²SCAN is often half the real one."], "caution": "Some of these results are doubtful; see the notes after them.", "structure": {"cell": {"a": 6.486, "b": 5.617, "c": 5.187}, "sites": [["Mg", "2a", 0, 0.1659, 0], ["Zn", "2a", 0, 0.8307, 0.4997], ["Zn", "4b", 0.2499, 0.3342, 0.5], ["O", "2a", 0, 0.1657, 0.6195], ["O", "2a", 0, 0.8339, 0.1175], ["O", "4b", 0.2487, 0.3326, 0.1178]], "relaxed_in": "r²SCAN", "starting_structure": "a calculated one from the Alexandria database"}, "values": {"barrier_by_its_own_sites_alone_eV": 2.89, "path_crosses_the_crystal": "in the ac plane", "hops_calculated_in_DFT": [{"between": "two Mg sites", "length_Å": 4.55, "saddle_above_the_lowest_form_eV": 2.89}], "neighbours_of_the_moving_ion": {"at_the_limiting_saddle": "2 O at 1.89 Å, 2 more O at 2.25 Å and 4 Zn at 2.55 to 2.70 Å", "nearest_other_atom_there": "O at 3.09 Å", "nearest_O_there_had_they_not_moved": "1.74 Å", "nearest_O_when_it_is_on_its_lattice_site": "4 at 1.97 Å"}, "size_correction_in_the_barrier_eV": -0.18, "by_the_learned_potential_alone": {"barrier_by_its_own_sites_alone_eV": 2.76, "energies_along_the_limiting_hop_without_size_correction_eV": [0.0, 0.49, 1.35, 1.78, 2.14, 2.72, 2.93, 2.32, 1.33, 0.6, 0.01], "limiting_hop_bows_by_Å": 0.5}}, "ground_state": {"method": "r²SCAN", "program": "dft", "energy_above_hull_meV_per_atom": 24, "magnetic_order": "none"}, "notes_on_the_results": {"notes": ["Only hops between Mg's own sites were tried, and the limiting one is 4.55 Å long, while Zn has like sites 3.20 Å from them. A path by way of those is probably lower, so this needn't be Mg's real barrier. In three zinc-blende alloys, an ion's barrier by such long hops was 1.7 to 2.3 times that by short ones, at a composition where it had most of the sites.", "For comparison, r²SCAN by the DFT code puts the limiting saddle 2.81 eV above the same form of the vacancy, with the same correction for the cell's size, where HSE06 has 2.89. r²SCAN's forces were already small for the vacancy, which it left as the potential had relaxed it.", "On the vacancy as the potential had relaxed it, HSE06 found forces of 0.11 eV/Å (rms), and took 1 step, which moved atoms by up to 0.03 Å. On the saddle as r²SCAN had relaxed it, HSE06 found forces of 0.06 eV/Å (rms), for which the change from relaxing, under 0.02 eV, was only estimated.", "Of 5 candidate hops, the potential has a finished band for each. With no correction for the cell's size, it has the limiting hop's top at 2.93 eV. The lowest hops that this calculation left to the potential are one of 6.49 Å along a, with its top at 4.80 eV by a path that bows 2.3 Å; one of 5.60 Å, at 5.01 eV; one of 5.19 Å along c, at 5.05 eV.", "HSE06's barrier was sought only for the easiest path. In the semilocal functional, the easiest path takes 2.81 eV, and joining hops into one network in all three directions takes 5.44 eV, by a calculation that rests partly on structures which only the potential relaxed. The 5.44 eV is by Mg's own sites alone, and a path by way of Zn's is probably lower.", "In the supercell the potential has 2.93 eV for the saddle that limits its own easiest path, and on the same structures, with no atom moved, a second potential, PET-OMat, has 2.95 eV."]}, "run_times": {"this_property": ["HSE06 single point, 4 runs: from 17 s (16 atoms, 36 k-points) to 27 s (63 atoms, 1 k-point, charged cell) on 16 vCPUs (AMD EPYC), summing to 88 s.", "r²SCAN single point, 4 runs: from 6 s (16 atoms, 36 k-points) to 20 s (63 atoms, 1 k-point, charged cell) on 4 vCPUs (AMD EPYC), summing to 56 s.", "The learned potential PET-MAD, relaxations and nudged elastic bands for a vacancy's hops, then single points of the smaller cell in PET-OMat (63 atoms, at least 5 paths, minima and saddles relaxed again with 255 atoms): 32 min on 16 vCPUs (Intel Xeon).", "The learned potential PET-MAD, finite-difference Hessian to precondition DFT's steps, 2 runs (63 atoms): 78 to 81 s each on 4 vCPUs (AMD EPYC).", "Together these used 9.1 vCPU-hours."]}}